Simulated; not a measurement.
{"formula": "AuSb", "space_group": "Fm-3m", "property": "Mössbauer parameters", "of": {"nucleus": "121Sb"}, "method": {"name": "r²SCAN", "program": "dft", "known_error": "In our tests its isomer shifts missed 16 measured ones by 0.5 mm/s on average, and its quadrupole couplings missed 83 measured ones of various elements, three of them Sb's, by 10% in the median."}, "notes": ["The parameters are for atoms at rest. Velocities are for the γ ray of 37.13 keV.", "The isomer shift is against InSb, from the density at the nucleus by a straight line that is fitted to the measured shifts of 16 sites. In our tests that line put InSb itself at +0.47 mm/s, and not at zero. How well it ranks similar crystals hasn't been tested.", "The values leave out spin–orbit coupling."], "values": {"sites": {"Sb": {"isomer_shift_mm_per_s": -2.02, "quadrupole_coupling_mm_per_s": 0}}}, "structure": {"cell": {"a": 5.7}, "sites": [["Au", "4a", 0, 0, 0], ["Sb", "4b", 0.5, 0.5, 0.5]], "relaxed_in": "r²SCAN", "starting_structure": "a calculated one, made by putting other elements into a structure from the Materials Project or the Crystallography Open Database and relaxing it with the learned potential PET-OMat"}, "ground_state": {"method": "r²SCAN", "program": "dft", "energy_above_hull_meV_per_atom": 27, "magnetic_order": "none"}, "notes_on_the_results": {"notes": ["By Löwdin's projections, Sb's valence shell holds 1.86 s and 3.41 p electrons. These counts move charge from anions to cations, so they compare only between sites with like neighbours, and to about 0.03 electron. In a few test crystals an s electron was worth about −19 mm/s of shift, and a p electron +1."]}, "run_times": {"this_property": ["r²SCAN single point with electric field gradients, 2 runs (2 atoms): 9 s (20×20×20 k-mesh) and 17 s (28×28×28 k-mesh) on 4 vCPUs (Intel Xeon).", "r²SCAN single point (2 atoms, 17×17×17 k-mesh): 10 s on 4 vCPUs (Intel Xeon).", "Together these used 2.4 vCPU-minutes."]}}